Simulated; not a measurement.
{"formula": "ZrS2", "space_group": "R-3m", "property": "point defect", "of": {"defect": "O on S's site", "site": ["S", "6c", 0, 0, 0.2104]}, "method": {"name": "HSE06 supercell at one k-point, with the atoms held where r²SCAN+rVV10 left them after a search in PBEsol, and corrected for its size", "program": "VASP 6.6.1, with our DFT code for the band gap and the permittivities, and pydefect 0.10.1 for the correction"}, "notes": ["Charges from +2 to −2 were calculated, in a supercell of 48 atoms whose images lie 9.7 Å apart. There, at one mean-value k-point, away from Γ, VASP relaxed 18 defect structures with PBEsol, and then, with r²SCAN+rVV10, the best at each charge that the defect held. A relaxation stops, often at its first step in the second functional, once it is predicted to gain under 4 meV more in the first or 8 meV in the second, and that gain is counted. One that runs out of steps may have up to 50 meV left. The size correction (after Kumagai and Oba) uses a static permittivity of 6 to 43 by axis. Of two sites it is on the one that is lowest at a charge of 0, by 0.03 eV in PBEsol. Its other charges were started only there, and on another site its levels may differ.", "VASP then ran HSE06 on one of the defect's structures and on the perfect cell, with the atoms held. Those are the states that were stable in r²SCAN or might become so, and the hybrid hasn't tested any other charge. The valence-band top is the perfect cell's highest level, moved by r²SCAN's step from its k-point to the true top, and the gap of 1.6 eV is HSE06's by our DFT code.", "An electron that might trap itself beside it wasn't sought. Only the nearest neighbours are listed, so longer bonds may be left out.", "The remaining notes are on the crystal's structure and ground state.", "The gap in r²SCAN+rVV10 is typically 20 to 30% too narrow, by our tests."], "structure": {"cell": {"a": 3.676, "c": 35.553}, "sites": [["Zr", "6c", 0, 0, 0.0824], ["S", "6c", 0, 0, 0.2104], ["S", "6c", 0, 0, 0.3752]], "relaxed_in": "r²SCAN+rVV10", "starting_structure": "a calculated one from the Alexandria database"}, "values": {"host_band_gap_eV": 1.63, "stable_charges": [0], "transition_levels": []}, "ground_state": {"method": "r²SCAN+rVV10", "program": "our DFT code", "energy_above_hull_meV_per_atom": 0, "magnetic_order": "none"}, "notes_on_the_results": {"notes": ["The defect is neutral at every Fermi level, with no level found in the gap. No positive state was found to be stable in the gap. No negative state was found to be stable in the gap.", "Counting from the valence-band top, the study from r²SCAN+rVV10's energies, in the same gap, has no level in the gap.", "At a charge of 0, it has 3 Zr at 2.12 Å, where S had 3 Zr at 2.57 Å, and lies 0.7 Å off the site."], "on_the_method": {"known_error": "This sort of defect wasn't checked systematically, but donors' levels deeper than 0.1 eV were 0.3 eV from measured ones on average, and anion vacancies' 0.5 eV."}}, "run_times": {"this_property": ["Our DFT code, r²SCAN single point, 2 runs (6 atoms): 6 s (100 k-points) and 7 s (338 k-points) on 4 vCPUs (AMD EPYC).", "Our DFT code, r²SCAN single point with band energies, 3 runs (6 atoms, 100 k-points): from 5 s (bands at 8 k-points) to 9 s (bands at 61 k-points) on 4 vCPUs (AMD EPYC), summing to 20 s.", "Our DFT code, HSE06 single point with band energies, 2 runs (6 atoms, 121 k-points): 61 s (bands at 1 k-point) and 64 s (bands at 2 k-points) on 16 vCPUs (Intel Xeon).", "Our DFT code, r²SCAN single point with band energies (6 atoms, 128 k-points, bands at 4 k-points): 9 s on 4 vCPUs (Intel Xeon).", "Our DFT code, r²SCAN DFPT Γ-point phonons, permittivity and Born charges with their ground state (6 atoms, 121 k-points, 392-point k-mesh for the density and further k-points of its own for the field's response): 33 s on 16 vCPUs (Intel Xeon).", "pydefect, finite-size charge corrections, 16 runs: 2 to 3 s each on 4 vCPUs (Intel Xeon), summing to 34 s.", "Its runs, timed or not, include those on the perfect crystal, and the semilocal search for the defect's structures."]}}